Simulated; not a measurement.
{"formula": "La4Mg3Pd", "space_group": "P4/mmm", "property": "orbital make-up of the electronic states", "method": {"name": "r²SCAN, with Löwdin's projections of the states", "program": "our DFT code", "known_error": "In our tests on 61 crystals, our DFT code and VASP agreed within 0.05 eV on a centre and 1 point on a share nine times in ten, but another choice of orbitals often changes a share by 10 to 60% of itself, and typically moves a centre by 0.1 eV, or by 0.3 for an early metal's d and 0.7 for a metal's p."}, "notes": ["Our DFT code projects the states on free atoms' orbitals, made orthogonal by Löwdin's method, and our own script averages over energy, so counts and shares are approximate.", "A shell's centre is the mean energy of the middle 80% of its filled states, over all its element's atoms, and its marks are the means around their 10% and 90% points. Its count includes its share of the bonds, so a formally empty shell has one too.", "Energies are from the Fermi level, and states are counted down to −12 eV, or −17 for La 5d. A shell may have gaps between its marks, so its centre is a mean and needn't be a level. Weight in a distant band can pull a mark far out, and the centre too.", "Densities of states are of both spins, and are converged to about 5%, except beside narrow peaks and in dips. Those at the Fermi level are averaged over about 0.1 eV, so beside a steep edge they take in its tail.", "The rest of the states lies in shells that aren't named, such as most elements' outer s, or in no orbital, as between the atoms. Most metals' empty p shells aren't projected on, so their neighbours' counts and shares take in part of that weight.", "The d shell of La is wide enough to take in part of the neighbours' states, so its weight in the filled states and at the Fermi level can be too high.", "The f shell of La is empty in the free atom, so its count is mixed in from other states, and its weight in the filled states and at the Fermi level depends much on the projection."], "values": {"filled_shells": {"La 5d": {"electrons_per_atom": 2.6, "centre_eV": -1.29, "lower_mark_eV": -3.1, "upper_mark_eV": -0.2}, "La 4f": {"electrons_per_atom": 0.1, "centre_eV": -1.0, "lower_mark_eV": -3.1, "upper_mark_eV": -0.1}, "Pd 4d": {"electrons_per_atom": 9.2, "centre_eV": -3.11, "lower_mark_eV": -3.6, "upper_mark_eV": -2.4}}, "states_at_the_fermi_level_per_eV_per_atom": 0.87, "mean_states_per_eV_per_atom_in_ranges_from_the_fermi_level": {"−1.5 to 0 eV": 0.81, "−0.3 to 0 eV": 1.02, "0 to 0.3 eV": 0.84, "0 to 1.5 eV": 1.09}, "shares_at_the_fermi_level_percent": {"La 5d": 74, "La 4f": 6, "Pd 4d": 2, "the rest": 18}, "states_at_the_fermi_level_per_eV_per_atom_of_its_element": {"La 5d": 1.29, "La 4f": 0.11, "Pd 4d": 0.15}}, "structure": {"cell": {"a": 3.886, "c": 15.681}, "sites": [["La", "2g", 0, 0, 0.1292], ["La", "2g", 0, 0, 0.3945], ["Mg", "1c", 0.5, 0.5, 0], ["Mg", "2h", 0.5, 0.5, 0.2585], ["Pd", "1d", 0.5, 0.5, 0.5]], "relaxed_in": "r²SCAN", "starting_structure": "a calculated one from the Alexandria database"}, "ground_state": {"method": "r²SCAN", "program": "our DFT code", "energy_above_hull_meV_per_atom": 38, "magnetic_order": "none"}, "notes_on_the_results": {"notes": ["Within 1.5 eV of the Fermi level the density of states, per eV and atom and averaged over about 0.1 eV, is highest (1.79) at the upper end of that range. Within 1.5 eV of the Fermi level it is lowest (0.24) at the lower end of that range."]}, "run_times": {"this_property": ["Our DFT code, r²SCAN single point with density of states (8 atoms, 243 k-points, 1,445-point k-mesh for the density of states): 13 s on 16 vCPUs (AMD EPYC)."]}}